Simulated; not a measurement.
{"formula": "Cu2FeSnS4", "space_group": "P-42m", "property": "magnetic ground state among collinear orders", "method": {"name": "r²SCAN", "program": "dft", "known_error": "On metals of V to Ni other than oxides and halides in our tests, it told rightly whether a magnet has a net moment or is an antiferromagnet in 82 of 96, made strong magnets' net moments 14% too large on average, and gave moments to 13 of 22 that have no magnetic order. Its competing phases and elements may have used one too. Put on one zero, their energies agreed within 0.13 meV per atom in nine of ten, but about one magnetic run in fifty ended in another state."}, "notes": ["The moments are spins alone, and a site's is that within a sphere whose radius is about 0.4 of its atom's shortest bond.", "The values with spin–orbit coupling rest on a further run, with no atom moved and the spins started along c. All the others leave it out.", "r²SCAN can give a metal moments that are too large, or that the real one lacks, and can choose the wrong order."], "caution": "Some of these results are doubtful; see the notes after them.", "structure": {"cell": {"a": 5.442, "c": 5.313}, "sites": [["Cu", "2e", 0.5, 0, 0], ["Fe", "1b", 0.5, 0.5, 0.5], ["Sn", "1c", 0, 0, 0.5], ["S", "4n", 0.2613, 0.2613, 0.2358]], "relaxed_in": "r²SCAN", "starting_structure": "a calculated one from the Materials Project"}, "values": {"magnetic_order": "antiferromagnetic", "kind_of_order_is_decided_in_this_method": true, "net_moment_μB_per_formula_unit": 0.0, "site_moments_μB": {"Fe": [3.21, -3.21], "S": [0.04, -0.04]}, "with_spin_orbit": {"sizes_of_spin_moments_μB": {"Fe": 3.21}}, "without_it_on_the_same_k_points": {"sizes_of_spin_moments_μB": {"Fe": 3.21}}, "list_of_orders": [{"order": "the ground state's order (spins opposed in none of the Fe–Fe pairs at 5.31 Å and all at 5.45 Å)", "energy_meV_per_magnetic_atom": -47}, {"order": "spins opposed in all of the Fe–Fe pairs at 5.31 Å and none at 5.45 Å", "energy_meV_per_magnetic_atom": -35}, {"order": "spins opposed in none of the Fe–Fe pairs at 5.31 Å and half at 5.45 Å", "energy_meV_per_magnetic_atom": -27}, {"order": "spins opposed in all of the Fe–Fe pairs at 5.31 Å and half at 5.45 Å", "energy_meV_per_magnetic_atom": -26}, {"order": "parallel spins", "energy_meV_per_magnetic_atom": 0}]}, "ground_state": {"method": "r²SCAN", "program": "dft", "energy_above_hull_meV_per_atom": 19}, "notes_on_the_results": {"notes": ["By their coarse meshes of k-points, the list's energies can be several meV off.", "Spins are parallel out to 5.31 Å, and opposed in all of the Fe–Fe pairs at 5.44 Å and in all at 7.61 Å. The spins form alternating (110) layers, 3.8 Å apart.", "This is the lowest state found from seven collinear starts. The list's distances and energies, per Fe, are from rougher runs with fewer k-points, on the structure relaxed from parallel spins. With the two compared states relaxed and with the full k-points, this state lies 48 meV per Fe below parallel spins. The list leaves out further states, from −10.2 up.", "The ground state's bands, in r²SCAN, touch or overlap only slightly, and that functional can close a real gap."]}}